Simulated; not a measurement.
{"formula": "Cs2LiAcBr6", "space_group": "P2_1/c", "property": "orbital make-up of the electronic states", "method": {"name": "r²SCAN+rVV10, with Löwdin's projections of the states", "program": "our DFT code", "known_error": "In our tests on 61 crystals, our DFT code and VASP agreed within 0.05 eV on a centre and 1 point on a share nine times in ten, but another choice of orbitals often changes a share by 10 to 60% of itself, and typically moves a centre by 0.1 eV, or by 0.3 for an early metal's d and 0.7 for a metal's p."}, "notes": ["Our DFT code projects the states on free atoms' orbitals, made orthogonal by Löwdin's method, and our own script averages over energy, so counts and shares are approximate.", "A shell's centre is the mean energy of the middle 80% of its filled states, over all its element's atoms, and its marks are the means around their 10% and 90% points. Its count includes its share of the bonds, so a formally empty shell has one too.", "Energies are from the valence-band top, and states are counted down to −12 eV, or −17 for Cs 5p, Ac 6d and Br 4p. A shell may have gaps between its marks, so its centre is a mean and needn't be a level. Weight in a distant band can pull a mark far out, and the centre too.", "The shares of the highest filled and the lowest empty state are means over any states that are degenerate with them. Those within 0.3 eV can differ, since a flatter band nearby can outweigh that state.", "The rest of the states lies in shells that aren't named, such as most elements' outer s, or in no orbital, as between the atoms. At the lowest empty state it is so large that the named shells are a poor description. Most metals' empty p shells aren't projected on, so their neighbours' counts and shares take in part of that weight.", "The empty d shell of Cs isn't projected on, so the other atoms' shares take in part of that weight.", "The d shell of Ac is wide enough to take in part of the neighbours' states, so its weight in the filled states can be too high.", "The f shell of Ac is empty in the free atom, so its count is mixed in from other states, and its weight in the filled states depends much on the projection.", "These states are calculated without spin–orbit coupling, which would split Br 4p and Cs 5p.", "The remaining notes are on the crystal's structure and ground state.", "The gap of a halide in r²SCAN+rVV10 is typically 25 to 35% too narrow, by our tests."], "structure": {"cell": {"a": 7.999, "b": 7.993, "c": 13.903, "beta": 124.92}, "sites": [["Cs", "4e", 0.2439, 0.0246, 0.749], ["Li", "2a", 0, 0, 0], ["Ac", "2d", 0.5, 0, 0.5], ["Br", "4e", 0.1854, 0.2313, 0.4789], ["Br", "4e", 0.2479, 0.7066, 0.4797], ["Br", "4e", 0.2785, 0.0008, 0.2382]], "relaxed_in": "r²SCAN+rVV10", "starting_structure": "a calculated one from the Alexandria database"}, "values": {"filled_shells": {"Cs 5p": {"electrons_per_atom": 6.0, "centre_eV": -6.46, "lower_mark_eV": -6.5, "upper_mark_eV": -6.4}, "Ac 6d": {"electrons_per_atom": 1.7, "centre_eV": null, "lower_mark_eV": null, "upper_mark_eV": -0.7}, "Ac 5f": {"electrons_per_atom": 0.5, "centre_eV": -0.66, "lower_mark_eV": -1.9, "upper_mark_eV": -0.3}, "Br 4p": {"electrons_per_atom": 5.5, "centre_eV": -0.91, "lower_mark_eV": -2.0, "upper_mark_eV": -0.2}}, "shares_within_0.3_eV_of_the_valence_band_top_percent": {"Br 4p": 97, "Ac 5f": 2, "the rest": 1}, "shares_within_0.3_eV_of_the_conduction_band_bottom_percent": {"Ac 6d": 71, "Br 4p": 9, "the rest": 19}, "shares_of_the_highest_filled_state_percent": {"Br 4p": 99, "the rest": 1}, "shares_of_the_lowest_empty_state_percent": {"Ac 6d": 4, "Br 4p": 1, "the rest": 95}}, "ground_state": {"method": "r²SCAN+rVV10", "program": "our DFT code", "energy_above_hull_meV_per_atom": 42, "magnetic_order": "none"}, "notes_on_the_results": {"notes": ["Part of Ac 6d lies far down, among the s bands, which pull its lower mark down to −13.2 eV, and can pull its centre too, which comes out at −3.21 eV, so neither is given as a value.", "The highest energy at which Cs 5p holds most of the states is −6.39 eV, and the next band begins 3.75 eV above that."]}, "run_times": {"this_property": ["Our DFT code, r²SCAN+rVV10 single point with density of states (20 atoms, 48 k-points, 245-point k-mesh for the density of states): 2.0 min on 16 vCPUs (Intel Xeon)."]}}